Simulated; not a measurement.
{"formula": "MgTa5Ru6", "space_group": "Immm", "property": "plasma frequency and Fermi velocity", "method": {"name": "r²SCAN", "program": "The DFT code and BoltzTraP2 26.3.1", "known_error": "In our tests on 28 metals, its plasma frequencies missed the measured ones by 13% in the median and were mostly too high, most of all in the magnets Fe and FeSn, at 1.7 and 2.6 times the measured."}, "notes": ["BoltzTraP2 interpolated the bands from 1178 irreducible k-points. The sums over the Fermi surface are at 300 K, without spin–orbit coupling. The plasma frequency is Drude's, unscreened. All electrons are taken to have one mean free path λ, which isn't calculated. Correlations that make electrons heavier are left out.", "These are the figures of the magnetic order that is given, and can change much with that order."], "caution": "The crystal's structure or ground state is in some doubt; see the notes after the results.", "values": {"plasma_frequency_eV": 3.39, "rms_fermi_velocity_1e5_m_per_s": 2.87, "resistivity_times_mean_free_path_1e-16_ohm_m2": 14.0, "lowest_plasma_frequency_eV": 3.08, "highest_plasma_frequency_eV": 3.9, "resistivity_times_mean_free_path_along_best_axis_1e-16_ohm_m2": 10.8, "resistivity_times_mean_free_path_along_worst_axis_1e-16_ohm_m2": 16.9, "spin_polarisation_of_current_percent": 9}, "structure": {"cell": {"a": 4.448, "b": 6.274, "c": 13.319}, "sites": [["Mg", "2a", 0, 0, 0], ["Ta", "2d", 0.5, 0, 0.5], ["Ta", "4i", 0, 0, 0.335], ["Ta", "4j", 0.5, 0, 0.1654], ["Ru", "4h", 0, 0.249, 0.5], ["Ru", "8l", 0, 0.25, 0.1681]], "relaxed_in": "r²SCAN", "starting_structure": "a calculated one from the Alexandria database"}, "ground_state": {"method": "r²SCAN", "program": "dft", "energy_above_hull_meV_per_atom": 39, "magnetic_order": "ferromagnetic", "kind_of_order_is_decided_in_this_method": false}, "notes_on_the_results": {"notes": ["The plasma frequency is 3.90 eV along b, 3.14 along a and 3.08 along c, with a root mean square of 3.39.", "The resistivity times λ is 10.8 × 10⁻¹⁶ Ω m² along b, 16.2 along a and 16.9 along c, with a harmonic mean of 14.0.", "The mean plasma frequency is 2.51 eV for the majority spin and 2.29 eV for the minority spin, which add in squares. In these sums the two spins have 0.59 and 0.24 states per eV and atom, with root-mean-square velocities of 2.50 and 3.63 × 10⁵ m/s. With one relaxation time, the current's spin polarisation is 9%, in favour of the majority spin.", "The remaining notes are on the crystal's structure and ground state.", "The magnetic order is undecided, since the lowest states are too close to rank with confidence. DFT often gives a metal weak moments that the real one lacks, so this one's may not be real."]}, "run_times": {"this_property": ["r²SCAN single point with band energies, 9 runs (12 atoms, 480 k-points, spin-polarised): from 26 s (bands at 77 k-points) to 61 s (bands at 320 k-points) on 16 vCPUs (AMD EPYC), summing to 6.9 min.", "BoltzTraP2, band interpolation and Boltzmann transport, 4 runs (12 atoms): from 8 s (19 bands, 77 irreducible k-points) to 13 s (21 bands, 1,178 irreducible k-points) on 4 vCPUs (Intel Xeon), summing to 39 s.", "Together these used 1.9 vCPU-hours."]}}